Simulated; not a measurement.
{"formula": "PuHCl5", "space_group": "C2/c", "property": "Bader charges", "method": {"name": "r²SCAN+rVV10, with Bader's analysis of the density", "program": "our DFT code", "known_error": "In our tests on over 100 crystals, our DFT code's and VASP's mean charges of an element differed by 0.01 e in the median, and by about 0.3 e at most, in perchlorates, where our DFT code's match a calculation with all the electrons."}, "notes": ["Sites are numbered by element in the order of the structure's list, and are given only where an element's atoms differ by 0.05 e or more.", "A Bader charge is not an oxidation state: in a salt it's usually smaller, and in an alloy it also counts how the atoms share the space.", "Our own script averages the atoms' charges, and gives any maximum of the density on a bond between two like atoms of a non-metal or metalloid to those atoms.", "The values leave out spin–orbit coupling.", "The remaining notes are on the crystal's structure and ground state.", "A partly filled 5f shell has several states in r²SCAN, and a calculation can end in one that is up to 0.1 eV per atom above the lowest, with another gap and another ranking of the magnetic orders.", "r²SCAN puts the filled 5f levels of plutonium too high and the empty ones too low, so the real gap may be much wider than r²SCAN's, as it was by 1.5 to 2 eV in our tests of three dioxides.", "r²SCAN+rVV10 can choose the wrong magnetic order, or give one to a crystal that really has none."], "caution": "The crystal's structure or ground state is in some doubt; see the notes after the results.", "values": {"mean_charges_e": {"Pu": 2.24, "H": 0.42, "Cl": -0.53}, "charges_of_unlike_sites_e": {"Cl1": -0.62, "Cl2": -0.51, "Cl3": -0.52}, "mean_basin_volumes_Å3": {"Pu": 18.3, "H": 2.6, "Cl": 31.5}}, "structure": {"cell": {"a": 12.524, "b": 6.59, "c": 9.803, "beta": 117.77}, "sites": [["Pu", "4a", 0, 0, 0], ["H", "4e", 0, 0.3355, 0.25], ["Cl", "4e", 0, 0.8326, 0.25], ["Cl", "8f", 0.0873, 0.3311, 0.4266], ["Cl", "8f", 0.2069, 0.1359, 0.1594]], "relaxed_in": "r²SCAN+rVV10", "starting_structure": "a calculated one from the Alexandria database"}, "ground_state": {"method": "r²SCAN+rVV10", "program": "our DFT code", "energy_above_hull_meV_per_atom": 81, "magnetic_order": "ferromagnetic", "kind_of_order_is_decided_in_this_method": false}, "notes_on_the_results": {"notes": ["The remaining notes are on the crystal's structure and ground state.", "The ground state's moments on plutonium are the spins alone, without the orbital moments that spin–orbit coupling brings. The real moments on plutonium, and their order, may be quite different, or they may vanish.", "The magnetic order is undecided, since the lowest states are too close to rank with confidence.", "The gap depends on the order: in r²SCAN+rVV10 and on the same k-points, another state, with opposed spins and no net moment, has a gap that is 0.10 eV wider."]}, "run_times": {"this_property": ["Our DFT code, r²SCAN+rVV10 single point with Bader charges (14 atoms, 144 k-points, spin-polarised): 2.1 min on 16 vCPUs (Intel Xeon)."]}}